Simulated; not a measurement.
{"formula": "CaPdIn4", "space_group": "Cmcm", "property": "electron–phonon coupling and superconductivity", "method": {"name": "Harmonic phonons and their coupling to the electrons by linear response in r²SCAN, without spin–orbit coupling, and then the isotropic Eliashberg equations, with an assumed μ* of 0.13, the conventional value (arXiv:cond-mat/9604124), which we take at the phonons' root mean square energy", "program": "dft", "known_error": "In our tests on 39 superconductors it gave 0.3 to 5.5 times the measured transition temperature, and typically 1.3 times, on 20 its λ was typically 1.5 times the value inferred from experiment, and a few metals that hardly superconduct, or don't, got transitions of up to 12 K."}, "notes": ["The mesh of phonons stands for a supercell 13 Å wide. The electrons' smearing of 0.4 eV, with which the phonons were calculated, can hide a weak charge-density wave. For the sums over the Fermi surface, the phonons and their coupling were interpolated onto a much denser mesh.", "The anisotropic transition temperature is from equations that let the gap vary over the Fermi surface, and follow the density of states away from the Fermi level.", "A transition temperature of zero means that none was found down to 0.1 K."], "caution": "Some of these results are doubtful; see the notes after them.", "values": {"electron_phonon_coupling_lambda": 0.37, "lambda_by_the_element_that_moves": {"Ca": 0.04, "Pd": 0.05, "In": 0.28}, "three_lowest_branches_share_of_lambda_percent": 19, "most_strongly_coupled_share_of_the_zone_that_gives_half_of_lambda_percent": 47, "superconducting_temperature_K": 0.0, "superconducting_temperature_at_other_mu_star_K": {"0.10": 0.25, "0.16": 0}, "superconducting_temperature_anisotropic_K": 0.1, "sommerfeld_coefficient_with_phonon_enhancement_mJ_per_K2_per_mol_of_formula_units": 6.0, "states_of_both_spins_at_fermi_level_per_eV_per_atom": 0.31, "plasma_energy_eV": 5.3, "root_mean_square_fermi_speed_1e6_m_per_s": 0.9, "coupling_weighted_logarithmic_mean_phonon_energy_meV": 9.2, "coupling_weighted_root_mean_square_phonon_energy_meV": 12, "lambda_times_mean_square_phonon_energy_meV2": 49, "phonon_energy_below_which_half_of_lambda_lies_meV": 9.2, "highest_phonon_energy_meV": 23}, "structure": {"cell": {"a": 4.491, "b": 16.724, "c": 7.55}, "sites": [["Ca", "4c", 0, 0.3724, 0.25], ["Pd", "4c", 0, 0.7263, 0.25], ["In", "4a", 0, 0, 0], ["In", "4c", 0, 0.5655, 0.25], ["In", "8f", 0, 0.183, 0.0495]], "relaxed_in": "r²SCAN", "starting_structure": "a calculated one from the Materials Project"}, "ground_state": {"method": "r²SCAN", "program": "dft", "energy_above_hull_meV_per_atom": 11, "magnetic_order": "none"}, "notes_on_the_results": {"notes": ["With an eighth of the points on the mesh for the Fermi surface, λ comes out within 1%. The full mesh's density of states is within 3% of the converged one. The phonons' own mesh wasn't refined. At q = (0, 0, 0.5), q = (0, 1, 0), q = (0.5, 0.5, 0) and q = (0.5, 0.5, 0.5) in the reciprocal axes of the cell that is given, where a distortion would double the primitive cell, the phonons are merely interpolated, so an instability there could be missed."]}, "run_times": {"this_property": ["r²SCAN single point, 2 runs (12 atoms): 15 s (45 k-points) and 29 s (360 k-points) on 4 vCPUs.", "r²SCAN relaxation (12 atoms, 160 k-points, 4 steps): 46 s on 4 vCPUs (Intel Xeon Platinum 8488C).", "r²SCAN DFPT electron–phonon coupling with its ground state, Boltzmann resistivity and Eliashberg equations (12 atoms, 162 k-points, 6-point q-mesh, 3,072-point fine k- and q-mesh): 54 min on 60 vCPUs (AMD EPYC).", "Together these used 54 vCPU-hours."]}}